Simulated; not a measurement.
{"material": "In₀.₁₈₇₅Al₀.₅Ga₀.₃₁₂₅N/In₀.₂₅Al₀.₁₈₇₅Ga₀.₅₆₂₅N on ZnO(10−10)", "family": "junctions of wurtzite nitrides and oxides", "design": {"substrate": "ZnO", "face": "10-10", "first": "In0.1875Al0.5Ga0.3125N", "second": "In0.25Al0.1875Ga0.5625N"}, "method": "VASP, version 6.6.1. Each layer is strained to the substrate's lattice and relaxed in r²SCAN+rVV10, an alloy as one quasirandom cell of 32 atoms. Its band edges are HSE06's, plus the shift that spin–orbit coupling gives the valence edge at Γ in r²SCAN. An alloy's conduction edge is the centre of its lowest valley, by our own unfolding of the cell's states. A cubic alloy's valence edge comes from the centre of its cell's three top levels, which our own code splits again by the standard three-band formula, with the parent crystals' calculated splitting under that strain and the cell's own strength of spin–orbit coupling. A superlattice of the two, of 24 to 128 atoms and relaxed in r²SCAN, lines them up by the electrostatic potential at its inner atoms. Our own optimiser moves the atoms, and a step whose electrons don't converge is discarded and repeated with another algorithm.", "check_against_measurements": {"summary": "Against ten measured wurtzite junctions, all with GaN or ZnO as one side, changes in the barrier for holes were worse than predicting none. That comes from ScAlN on GaN, which missed a second-hand value (Jin et al., 2020, as quoted by Lonergan et al., 2026) by 0.79 eV. Our DFT code gives the same barrier within 0.01, and the cause is unchecked. Scandium was left out of these rules after that was seen. The other nine missed by 0.07 on average, where their measured barriers average only 0.11 and none is over 0.25, so they miss the bar too. Of four barriers for electrons, two came out at about half the measured value, and one at over twice it. Larger barriers are unchecked, and the gaps weren't scored.", "properties": {"barrier for electrons": {"bar": "missed, with only four measured junctions against the six needed, which were 0.18 eV off on barriers that average 0.33", "least_change_taken_as_resolved": "0.35 eV"}, "barrier for holes": {"bar": "missed, with an error in a change of 0.25 eV, or 0.09 without one junction with scandium, where predicting no change has 0.17 and the bar is half of that", "least_change_taken_as_resolved": "0.35 eV"}}, "failed": {"barrier for holes, counting one junction with scandium, which was then left out of the family": "an error in a change of 0.25 eV, against a bar of 0.09 and 0.17 for predicting no change"}}, "no_result": "The superlattice's relaxation did not settle.", "run_times": ["r²SCAN+rVV10 relaxation of a strained layer in VASP, 2 runs (32 atoms): 1,487 to 1,680 s each on 16 vCPUs (AMD EPYC).", "r²SCAN and HSE06 levels of a strained layer in VASP, 2 runs (32 atoms): 1,976 to 3,156 s each on 16 vCPUs (AMD EPYC).", "r²SCAN levels of a strained layer, without and with spin–orbit coupling, in VASP, 2 runs (32 atoms): 624 to 1,308 s each on 16 vCPUs (AMD EPYC).", "r²SCAN relaxation of the superlattice in VASP, 3 runs (128 atoms): 4,235 to 5,046 s each on 60 vCPUs (AMD EPYC)."]}